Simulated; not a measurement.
{"formula": "MnBO3", "space_group": "P-1", "property": "refractive index and optical absorption", "method": {"name": "r²SCAN+U by independent particles, moved to HSE06's gap, without excitons, local fields, phonons or spin–orbit coupling", "program": "dft", "known_error": "We have no test on magnets, and in our tests on 54 other crystals with direct gaps over 1.2 eV, it missed the refractive index measured below the gap by 3% on average."}, "notes": ["HSE06 can hold up moments and open a false gap in a compound that is really a metal, as many with one d electron or a mixed valence are.", "The onsets share the error of HSE06's gap. In our tests on 44 magnetic insulators of 3d metals, HSE06 missed the measured gap, mostly an edge of absorption, by 0.7 eV on average, and was usually too wide.", "Coordinates of k are in the reciprocal axes of the conventional cell.", "The remaining notes are on the crystal's structure and ground state.", "In our tests on oxides, the gap in r²SCAN with a U missed measured ones by 0.5 eV on average, and was about as often too wide as too narrow.", "r²SCAN+U can choose the wrong magnetic order, or give one to a crystal that really has none."], "caution": "Some of these results are doubtful; see the notes after them.", "structure": {"cell": {"a": 4.66, "b": 5.521, "c": 7.346, "alpha": 75.28, "beta": 87.58, "gamma": 88.36}, "sites": [["Mn", "1a", 0, 0, 0], ["Mn", "1b", 0, 0, 0.5], ["Mn", "1e", 0.5, 0.5, 0], ["Mn", "1h", 0.5, 0.5, 0.5], ["B", "2i", 0.0133, 0.5067, 0.2612], ["B", "2i", 0.4838, -0.0002, 0.7575], ["O", "2i", 0.151, 0.6477, 0.1004], ["O", "2i", 0.1717, 0.3661, 0.4055], ["O", "2i", 0.1894, 0.0038, 0.7641], ["O", "2i", 0.2819, 0.5034, 0.7297], ["O", "2i", 0.364, 0.1639, 0.1055], ["O", "2i", 0.3691, 0.8413, 0.3904]], "relaxed_in": "r²SCAN+U (U = 1.7 eV on Mn)", "starting_structure": "a calculated one from the Materials Project"}, "values": {"refractive_index_at_long_wavelengths": 2.57, "electronic_permittivity": 6.63, "refractive_index_at_589_nm": 1.97, "refractive_index_at_589_nm_by_polarisation": {"at 28° from b": 1.52, "at 37° from a": 1.57, "at 25° from c": 2.73}, "birefringence_at_long_wavelengths": 0.322, "birefringence_at_589_nm": 1.214, "abbe_number": null, "onset_of_direct_absorption_at_1_per_μm_eV": 1.3, "onset_above_band_gap_eV": 0.09, "onset_of_direct_absorption_at_10_per_μm_eV": 1.4, "direct_absorption_at_589_nm_per_μm": 21, "efficiency_of_an_ideal_solar_cell_0.5_μm_thick_by_direct_absorption_percent": 30.1}, "ground_state": {"method": "r²SCAN+U", "program": "dft", "energy_above_hull_meV_per_atom": 12, "magnetic_order": "ferromagnetic"}, "notes_on_the_results": {"notes": ["Every transition is moved up by 0.72 eV, which makes the least direct gap 1.30 eV, as in HSE06. The band gap in HSE06 is 1.21 eV, and without phonons nothing is absorbed between the two.", "The transition across r²SCAN+U's least direct gap, at the zone-boundary point k = (0, 0.5, 0), is weak: its Kane energy 2|p|²/m is 0.30 eV, as a mean over polarisations. No transition at that point up to 3.0 eV higher has a mean Kane energy of 1 eV. But absorption is strong just above that gap, so the transition across the least direct gap doesn't describe the edge.", "Some polarisation reaches 1 per μm at 1.30 eV, and at 1.40 eV all of them do, a spread of 0.10 eV. The first polarisation lies at 13° from b and the last perpendicular to the ab plane, 90° apart.", "Up to 8 eV, the mean ε₂, smoothed by 0.1 eV, has peaks of 8.1 at 1.7 eV and 3.1 at 5.6 eV.", "Light of 589 nm lies above the direct gap, so the index there is the real part of a complex one, which we haven't tested and which can change fast with the wavelength. The mean index doesn't rise from 656 nm to 486, where it is 1.91 and 1.89, so it has no Abbe number.", "Sunlight (AM1.5G) offers 39.3 mA/cm² above the band gap of 1.21 eV, of which a film 500 nm thick on a mirror, with no reflection at its front, absorbs 35.7 by direct transitions. With only the radiative loss of a perfect absorber with that gap, a film's efficiency would be 30.1%. That is as uncertain as the absorption near the edge.", "The shift exceeds the gap that it corrects, so the strength of the absorption near the edge is uncertain. Where that absorption is strong, the index is uncertain too, even at long wavelengths. In a magnet one shift for all transitions is crude, and those within an ion's own shell, which colour many such crystals, are missing.", "The remaining notes are on the crystal's structure and ground state.", "Started from a learned potential's guess instead, DFT relaxes the crystal into another form, with space group C2/c and 9.15 Å³ per atom, which is 12 meV per atom lower.", "The crystal lies 12 meV per atom above another structure of this formula, one from the Materials Project in space group C2/c."]}, "run_times": {"this_property": ["HSE06 single point with band energies (20 atoms, 48 k-points, bands at 7 k-points, spin-polarised): 44 s on 16 vCPUs (AMD EPYC).", "r²SCAN+U single point with independent-particle optics (20 atoms, 224 k-points, 147 bands, k·p interpolation between the k-points, spin-polarised): 82 s on 16 vCPUs (AMD EPYC).", "r²SCAN+U single point with independent-particle optics (20 atoms, 224 k-points, 1 k-point for the optics, 45 empty bands, spin-polarised): 70 s on 16 vCPUs (AMD EPYC).", "Together these used 52 vCPU-minutes."]}}